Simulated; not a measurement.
{"material": "amorphous Be₀.₈Y₀.₂O₁.₁ on GaAs", "family": "amorphous insulators on silicon, germanium and other cubic channels", "design": {"channel": "GaAs", "host": "Be", "guest": "Y", "share": 0.2, "nitrogen": 0}, "what": "one periodic stack of amorphous Be₀.₈Y₀.₂O₁.₁ and GaAs(001), with two interfaces", "formula": "Be64Ga48Y16As40O100", "method": "A stack is periodic, with two abrupt interfaces on GaAs(001), and has no native oxide, interlayer, hydrogen or fixed charge. Both of the channel's faces end in Ga. The insulator has just enough extra anions to take the electrons of the faces' cut bonds. The insulator was melted and quenched between the faces by the learned potential PET-MAD, with every mass set to 25 u, under restraints that keep the channel whole, its back bonds free of anions, the anions apart and the film unpolarised. Then r²SCAN relaxed it for up to about eight steps at one k-point, with the channel's inner planes held, and lined up the two sides by the potentials at their atoms. The insulator's edges are medians over 6 cells of the glass alone, which PET-MAD quenched and r²SCAN relaxed. They are from PBE0 with 1/ε∞ of exact exchange, in one snapshot of PET-MAD's zero-point and 300 K vibrations. The channel's edges are HSE06's at r²SCAN's lattice, with the valence edge raised as spin–orbit coupling raises r²SCAN's. The code is our DFT code, but for the channel's lattice and spin–orbit shift and the glass's ε∞, which are VASP's.", "check_against_measurements": {"summary": "This method failed its check, against internal photoemission from one group on 12 channels and photoemission from seven groups on silicon. Between channels, a change in the insulator's conduction edge over the channel's valence edge was 0.68 eV off (root mean square), where 0.5 was allowed and predicting no change gives 0.70. A change of insulator was 0.69 eV off for electrons, against 0.64, and 0.87 for holes, against 0.92. Without silica, both were about twice as far off as predicting no change. Against internal photoemission, the conduction edges of insulators other than silica lay 0.5 eV too low on silicon, on average, and 0.5 eV too high on germanium. Barriers for holes were 0.7 eV too high on average, and Al₂O₃'s and HfO₂'s on silicon 0.9 to 2.3 eV too high. Nine of the alloy channels weren't compared, SiGe among them. The channel's gap, which the barrier for electrons subtracts, is unchecked, as are the density, the permittivity and the bonds.", "properties": {}}, "caveats": ["The potential feels no long-range field, and it sets where the ions near the interface end up, and so the interface's dipole. Melting eight pairs again in r²SCAN moved their mean barriers by up to 0.7 eV, and the standard errors leave that out.", "A stack has a gap if r²SCAN gives it over 0.3 eV at its one k-point. The others are averaged in, and the mean is unsound if they are the majority.", "By our own rule, a cell is partly crystallised if its cations' strongest Bragg peak is over half a perfect crystal's. Glassy ones have 0.15 to 0.4 of it, and some lie between.", "The hybrid's gaps of these glasses can miss those of real films by about 2 eV either way. Silica's is 9.9 eV against a measured 8.9 (Afanas'ev and Stesmans, 2000)."], "this_stack": {"electron_barrier_ev": 3.108, "hole_barrier_ev": 2.885, "r2scan_gap_at_one_k_point_ev": 1.761}, "mean_of_all_stacks": {"electron_barrier_ev": 2.821, "hole_barrier_ev": 3.172, "percent_with_a_gap": 100.0}, "partly_crystallised": false, "strongest_bragg_peak_of_the_cations": 0.137, "mean_atom_of_the_channel_faces": {"bonds_to_insulator_anions": 2.0, "bonds_to_insulator_cations": 0.062, "bonds_along_the_face": 0.0, "share_with_under_four_bonds": 0.062}, "largest_force_left_ev_angstrom": 0.107, "quench_ps": 14.1, "structure_from_learned_potential": {"lattice_angstrom": [[11.336, 0.0, 0.0], [0.0, 11.336, 0.0], [0.0, 0.0, 31.088]], "sites_fractional": [["Ga", 0.9901, 0.005, 0.454], ["Ga", 0.2123, 0.2114, 0.4564], ["Ga", 0.9853, 0.4664, 0.4671], ["Ga", 0.2506, 0.7923, 0.4476], ["Ga", 0.4845, 0.9966, 0.4542], ["Ga", 0.7634, 0.2709, 0.4551], ["Ga", 0.4731, 0.4899, 0.441], ["Ga", 0.8068, 0.7703, 0.4671], ["As", 0.1225, 0.3718, 0.4147], ["As", 0.3713, 0.1301, 0.4094], ["As", 0.1142, 0.8913, 0.4038], ["As", 0.367, 0.6423, 0.4064], ["As", 0.6288, 0.3812, 0.4086], ["As", 0.8677, 0.131, 0.409], ["As", 0.6388, 0.8744, 0.4193], ["As", 0.8889, 0.6223, 0.4167], ["Ga", 0.0002, 0.2511, 0.3653], ["Ga", 0.2533, 0.0052, 0.362], ["Ga", 0.9988, 0.7461, 0.3648], ["Ga", 0.2468, 0.4983, 0.3651], ["Ga", 0.5002, 0.2516, 0.3639], ["Ga", 0.7471, 0.9986, 0.3663], ["Ga", 0.5104, 0.7595, 0.3661], ["Ga", 0.7576, 0.5105, 0.3657], ["As", 0.125, 0.125, 0.3191], ["As", 0.375, 0.375, 0.3191], ["As", 0.125, 0.625, 0.3191], ["As", 0.375, 0.875, 0.3191], ["As", 0.625, 0.125, 0.3191], ["As", 0.875, 0.375, 0.3191], ["As", 0.625, 0.625, 0.3191], ["As", 0.875, 0.875, 0.3191], ["Ga", 0.0, 0.0, 0.2735], ["Ga", 0.25, 0.25, 0.2735], ["Ga", 0.0, 0.5, 0.2735], ["Ga", 0.25, 0.75, 0.2735], ["Ga", 0.5, 0.0, 0.2735], ["Ga", 0.75, 0.25, 0.2735], ["Ga", 0.5, 0.5, 0.2735], ["Ga", 0.75, 0.75, 0.2735], ["As", 0.125, 0.375, 0.2279], ["As", 0.375, 0.125, 0.2279], ["As", 0.125, 0.875, 0.2279], ["As", 0.375, 0.625, 0.2279], ["As", 0.625, 0.375, 0.2279], ["As", 0.875, 0.125, 0.2279], ["As", 0.625, 0.875, 0.2279], ["As", 0.875, 0.625, 0.2279], ["Ga", 0.0, 0.25, 0.1823], ["Ga", 0.25, 0.0, 0.1823], ["Ga", 0.0, 0.75, 0.1823], ["Ga", 0.25, 0.5, 0.1823], ["Ga", 0.5, 0.25, 0.1823], ["Ga", 0.75, 0.0, 0.1823], ["Ga", 0.5, 0.75, 0.1823], ["Ga", 0.75, 0.5, 0.1823], ["As", 0.125, 0.125, 0.1367], ["As", 0.375, 0.375, 0.1367], ["As", 0.125, 0.625, 0.1367], ["As", 0.375, 0.875, 0.1367], ["As", 0.625, 0.125, 0.1367], ["As", 0.875, 0.375, 0.1367], ["As", 0.625, 0.625, 0.1367], ["As", 0.875, 0.875, 0.1367], ["Ga", 0.0044, 0.9995, 0.0919], ["Ga", 0.2533, 0.2492, 0.0868], ["Ga", 0.0038, 0.4985, 0.0913], ["Ga", 0.2565, 0.7443, 0.0922], ["Ga", 0.4978, 0.0052, 0.0914], ["Ga", 0.7501, 0.2497, 0.0892], ["Ga", 0.5021, 0.4975, 0.0891], ["Ga", 0.7522, 0.744, 0.0911], ["As", 0.131, 0.3883, 0.041], ["As", 0.3814, 0.1169, 0.038], ["As", 0.1364, 0.8743, 0.05], ["As", 0.3804, 0.6259, 0.0431], ["As", 0.6301, 0.3782, 0.04], ["As", 0.8763, 0.1164, 0.0454], ["As", 0.6325, 0.8822, 0.0488], ["As", 0.8763, 0.6157, 0.0449], ["Ga", 0.9864, 0.2629, 0.0054], ["Ga", 0.2736, 0.9552, 0.9964], ["Ga", 0.0049, 0.7538, 0.0083], ["Ga", 0.2307, 0.5444, 0.9924], ["Ga", 0.5365, 0.2234, 0.996], ["Ga", 0.7712, 0.9672, 0.9978], ["Ga", 0.4994, 0.7758, 0.0043], ["Ga", 0.7824, 0.479, 0.9923], ["O", 0.1942, 0.6809, 0.8982], ["Be", 0.7856, 0.2496, 0.8664], ["Be", 0.6103, 0.3946, 0.8208], ["O", 0.7911, 0.6857, 0.5165], ["Be", 0.3623, 0.2038, 0.6273], ["O", 0.0904, 0.1116, 0.4819], ["O", 0.9251, 0.0574, 0.7636], ["O", 0.4258, 0.8791, 0.6626], ["O", 0.8681, 0.047, 0.5566], ["Be", 0.444, 0.4204, 0.5285], ["Be", 0.7734, 0.4728, 0.8424], ["O", 0.0322, 0.42, 0.8315], ["Y", 0.9814, 0.6627, 0.5597], ["Be", 0.0828, 0.0862, 0.9429], ["Y", 0.4842, 0.9015, 0.5972], ["Be", 0.1209, 0.1464, 0.5313], ["Be", 0.4721, 0.2105, 0.6769], ["O", 0.694, 0.2281, 0.6562], ["Be", 0.2108, 0.5354, 0.8967], ["O", 0.4023, 0.7001, 0.6117], ["Be", 0.195, 0.2421, 0.6859], ["O", 0.9062, 0.8727, 0.9845], ["Be", 0.1045, 0.4202, 0.5624], ["Be", 0.3669, 0.5283, 0.8227], ["O", 0.1728, 0.1308, 0.7214], ["Be", 0.9566, 0.3248, 0.8083], ["Be", 0.7202, 0.7534, 0.5535], ["Be", 0.2143, 0.1759, 0.77], ["O", 0.3533, 0.5252, 0.7712], ["Be", 0.3764, 0.7437, 0.6641], ["Be", 0.1658, 0.9737, 0.8989], ["Be", 0.1127, 0.8109, 0.6641], ["O", 0.4468, 0.9627, 0.7418], ["O", 0.2508, 0.7284, 0.7708], ["O", 0.588, 0.7518, 0.5679], ["Be", 0.7308, 0.3345, 0.6217], ["Y", 0.0115, 0.3292, 0.901], ["O", 0.2214, 0.7208, 0.6573], ["Be", 0.5395, 0.7019, 0.731], ["Be", 0.6718, 0.5661, 0.6754], ["Be", 0.4071, 0.1809, 0.5212], ["O", 0.8752, 0.3307, 0.6132], ["Be", 0.6333, 0.6194, 0.9363], ["Y", 0.7556, 0.9375, 0.7707], ["O", 0.0606, 0.4811, 0.6056], ["Be", 0.7326, 0.7872, 0.6956], ["Be", 0.9123, 0.916, 0.5408], ["Be", 0.2459, 0.9664, 0.8362], ["Be", 0.9968, 0.5501, 0.8426], ["Y", 0.8665, 0.2338, 0.5496], ["O", 0.5439, 0.8358, 0.8844], ["O", 0.2672, 0.465, 0.8552], ["O", 0.6181, 0.5821, 0.7234], ["O", 0.1616, 0.2563, 0.8669], ["O", 0.5894, 0.2863, 0.7903], ["O", 0.7253, 0.1477, 0.739], ["Be", 0.4935, 0.6524, 0.5759], ["Be", 0.2658, 0.7001, 0.6106], ["O", 0.085, 0.8621, 0.7143], ["Be", 0.4803, 0.8956, 0.7854], ["O", 0.5976, 0.7383, 0.9578], ["Be", 0.6485, 0.3509, 0.6833], ["Be", 0.7664, 0.977, 0.5797], ["O", 0.8812, 0.3522, 0.4848], ["Be", 0.6492, 0.8235, 0.9193], ["O", 0.78, 0.1776, 0.9085], ["O", 0.482, 0.2618, 0.9419], ["Be", 0.8432, 0.6331, 0.9044], ["O", 0.179, 0.0496, 0.7984], ["Be", 0.8751, 0.375, 0.7213], ["Be", 0.0771, 0.6357, 0.929], ["O", 0.8427, 0.8573, 0.7125], ["Y", 0.3894, 0.7216, 0.912], ["O", 0.0452, 0.8594, 0.5544], ["O", 0.5404, 0.2898, 0.7087], ["O", 0.6514, 0.0185, 0.6008], ["O", 0.3372, 0.2376, 0.6752], ["Y", 0.9059, 0.8828, 0.9136], ["Be", 0.4998, 0.8973, 0.7036], ["Be", 0.7892, 0.804, 0.843], ["Be", 0.5613, 0.9551, 0.8635], ["O", 0.9014, 0.899, 0.4861], ["Be", 0.7622, 0.1721, 0.6915], ["O", 0.0734, 0.6574, 0.8256], ["Be", 0.358, 0.7566, 0.8059], ["O", 0.9072, 0.2336, 0.8425], ["Be", 0.686, 0.4985, 0.752], ["Be", 0.1398, 0.6426, 0.7816], ["O", 0.111, 0.0741, 0.5727], ["Be", 0.2431, 0.2908, 0.5541], ["Be", 0.8742, 0.1774, 0.7476], ["O", 0.7562, 0.5621, 0.9426], ["O", 0.4945, 0.4639, 0.8338], ["Y", 0.2546, 0.9336, 0.7474], ["O", 0.3513, 0.8989, 0.8127], ["O", 0.4857, 0.2877, 0.5324], ["O", 0.2444, 0.4235, 0.5557], ["O", 0.1839, 0.7416, 0.4964], ["O", 0.7448, 0.6801, 0.6667], ["Y", 0.5862, 0.66, 0.8336], ["Be", 0.6794, 0.0807, 0.9238], ["O", 0.9611, 0.7022, 0.9172], ["O", 0.3098, 0.5253, 0.9394], ["Be", 0.3428, 0.643, 0.7466], ["O", 0.6144, 0.8268, 0.7144], ["O", 0.0266, 0.0375, 0.9014], ["Be", 0.1366, 0.1872, 0.6013], ["O", 0.4132, 0.6796, 0.7064], ["O", 0.4896, 0.1555, 0.6312], ["O", 0.9837, 0.7065, 0.6693], ["Y", 0.1065, 0.5398, 0.6751], ["O", 0.458, 0.5477, 0.5469], ["Y", 0.2703, 0.5767, 0.5203], ["O", 0.7101, 0.3597, 0.8586], ["O", 0.6742, 0.1471, 0.9742], ["Be", 0.7714, 0.231, 0.9536], ["O", 0.0846, 0.4975, 0.9142], ["Y", 0.0273, 0.047, 0.6904], ["O", 0.2714, 0.208, 0.5124], ["O", 0.1893, 0.378, 0.7051], ["O", 0.7016, 0.2096, 0.5033], ["Y", 0.3696, 0.356, 0.7396], ["O", 0.3776, 0.8461, 0.9723], ["Be", 0.8649, 0.6615, 0.6471], ["O", 0.9234, 0.3068, 0.7615], ["O", 0.3824, 0.6665, 0.8431], ["O", 0.0865, 0.2172, 0.6483], ["O", 0.7332, 0.382, 0.7269], ["O", 0.1852, 0.6869, 0.5725], ["O", 0.6793, 0.2604, 0.5811], ["O", 0.4518, 0.0504, 0.5128], ["Be", 0.1358, 0.4135, 0.7505], ["O", 0.3648, 0.8903, 0.4697], ["O", 0.3803, 0.4373, 0.4824], ["O", 0.2735, 0.2161, 0.5937], ["O", 0.27, 0.0453, 0.8773], ["Be", 0.963, 0.7999, 0.7059], ["O", 0.7296, 0.7674, 0.8028], ["O", 0.4897, 0.7508, 0.7796], ["O", 0.5374, 0.5814, 0.9053], ["O", 0.5669, 0.0757, 0.8904], ["O", 0.0608, 0.211, 0.9568], ["O", 0.869, 0.5838, 0.6074], ["Y", 0.4312, 0.4157, 0.8981], ["O", 0.3538, 0.1865, 0.7698], ["O", 0.1757, 0.9894, 0.9515], ["Be", 0.6482, 0.2671, 0.7464], ["Be", 0.1326, 0.742, 0.8594], ["O", 0.8086, 0.8477, 0.5698], ["O", 0.1036, 0.5477, 0.7482], ["O", 0.0787, 0.276, 0.5539], ["O", 0.8947, 0.191, 0.6909], ["O", 0.8553, 0.3352, 0.9707], ["O", 0.4006, 0.2275, 0.8684], ["Be", 0.9273, 0.4608, 0.6187], ["Y", 0.0026, 0.0553, 0.8294], ["O", 0.6991, 0.5064, 0.8015], ["Be", 0.3577, 0.9452, 0.5156], ["O", 0.5796, 0.9697, 0.8133], ["Be", 0.4791, 0.1727, 0.9045], ["O", 0.7536, 0.7496, 0.8892], ["Be", 0.0831, 0.9529, 0.5895], ["Be", 0.1733, 0.367, 0.8329], ["Be", 0.6246, 0.153, 0.6156], ["O", 0.9466, 0.42, 0.6812], ["Be", 0.1858, 0.809, 0.5433], ["O", 0.6691, 0.4476, 0.6491], ["Be", 0.6161, 0.2535, 0.538], ["O", 0.0547, 0.5163, 0.5178], ["O", 0.0839, 0.9245, 0.6374], ["Be", 0.9587, 0.2872, 0.6567], ["O", 0.8683, 0.5481, 0.8632], ["O", 0.1416, 0.8797, 0.8591], ["Be", 0.27, 0.1787, 0.8717], ["O", 0.3064, 0.8886, 0.5546], ["O", 0.1836, 0.3202, 0.7834], ["O", 0.7211, 0.9472, 0.9372], ["O", 0.8606, 0.9215, 0.8415], ["Y", 0.4863, 0.1427, 0.8116], ["O", 0.1126, 0.6542, 0.979]]}, "structure_after_r2scan": {"lattice_angstrom": [[11.336, 0.0, 0.0], [0.0, 11.336, 0.0], [0.0, 0.0, 31.088]], "sites_fractional": [["Ga", 0.986, 0.0018, 0.4542], ["Ga", 0.2066, 0.2081, 0.4575], ["Ga", 0.9778, 0.4659, 0.4675], ["Ga", 0.2499, 0.7896, 0.4479], ["Ga", 0.481, 0.9963, 0.4548], ["Ga", 0.7588, 0.2695, 0.4552], ["Ga", 0.4695, 0.4899, 0.4411], ["Ga", 0.7998, 0.7698, 0.4665], ["As", 0.1191, 0.3706, 0.416], ["As", 0.3683, 0.1307, 0.4101], ["As", 0.1125, 0.8896, 0.4045], ["As", 0.3651, 0.6421, 0.406], ["As", 0.6262, 0.3816, 0.4089], ["As", 0.8657, 0.1304, 0.4093], ["As", 0.6356, 0.8752, 0.4192], ["As", 0.8856, 0.6222, 0.4165], ["Ga", 0.9992, 0.2502, 0.3656], ["Ga", 0.2516, 0.0036, 0.3626], ["Ga", 0.9977, 0.7449, 0.3649], ["Ga", 0.2442, 0.4958, 0.3658], ["Ga", 0.4992, 0.2512, 0.3643], ["Ga", 0.7462, 0.998, 0.3662], ["Ga", 0.51, 0.7592, 0.366], ["Ga", 0.7564, 0.5098, 0.3657], ["As", 0.125, 0.125, 0.3191], ["As", 0.375, 0.375, 0.3191], ["As", 0.125, 0.625, 0.3191], ["As", 0.375, 0.875, 0.3191], ["As", 0.625, 0.125, 0.3191], ["As", 0.875, 0.375, 0.3191], ["As", 0.625, 0.625, 0.3191], ["As", 0.875, 0.875, 0.3191], ["Ga", 0.0, 0.0, 0.2735], ["Ga", 0.25, 0.25, 0.2735], ["Ga", 0.0, 0.5, 0.2735], ["Ga", 0.25, 0.75, 0.2735], ["Ga", 0.5, 0.0, 0.2735], ["Ga", 0.75, 0.25, 0.2735], ["Ga", 0.5, 0.5, 0.2735], ["Ga", 0.75, 0.75, 0.2735], ["As", 0.125, 0.375, 0.2279], ["As", 0.375, 0.125, 0.2279], ["As", 0.125, 0.875, 0.2279], ["As", 0.375, 0.625, 0.2279], ["As", 0.625, 0.375, 0.2279], ["As", 0.875, 0.125, 0.2279], ["As", 0.625, 0.875, 0.2279], ["As", 0.875, 0.625, 0.2279], ["Ga", 0.0, 0.25, 0.1823], ["Ga", 0.25, 0.0, 0.1823], ["Ga", 0.0, 0.75, 0.1823], ["Ga", 0.25, 0.5, 0.1823], ["Ga", 0.5, 0.25, 0.1823], ["Ga", 0.75, 0.0, 0.1823], ["Ga", 0.5, 0.75, 0.1823], ["Ga", 0.75, 0.5, 0.1823], ["As", 0.125, 0.125, 0.1367], ["As", 0.375, 0.375, 0.1367], ["As", 0.125, 0.625, 0.1367], ["As", 0.375, 0.875, 0.1367], ["As", 0.625, 0.125, 0.1367], ["As", 0.875, 0.375, 0.1367], ["As", 0.625, 0.625, 0.1367], ["As", 0.875, 0.875, 0.1367], ["Ga", 0.0048, 0.9982, 0.0921], ["Ga", 0.2529, 0.2477, 0.087], ["Ga", 0.0032, 0.4982, 0.0911], ["Ga", 0.2569, 0.7431, 0.0922], ["Ga", 0.4969, 0.0047, 0.0913], ["Ga", 0.7501, 0.2481, 0.0896], ["Ga", 0.5014, 0.4966, 0.0892], ["Ga", 0.7517, 0.7432, 0.0911], ["As", 0.1281, 0.3834, 0.0415], ["As", 0.3766, 0.1124, 0.0381], ["As", 0.1333, 0.8706, 0.0504], ["As", 0.377, 0.6212, 0.0433], ["As", 0.6272, 0.3733, 0.0408], ["As", 0.8725, 0.1111, 0.0466], ["As", 0.6288, 0.8788, 0.0495], ["As", 0.8717, 0.6123, 0.0449], ["Ga", 0.9825, 0.2563, 0.007], ["Ga", 0.2695, 0.9481, 0.9962], ["Ga", 0.0004, 0.7501, 0.0088], ["Ga", 0.2241, 0.5375, 0.9931], ["Ga", 0.5341, 0.216, 0.9973], ["Ga", 0.7655, 0.9634, 0.998], ["Ga", 0.4966, 0.7701, 0.005], ["Ga", 0.7781, 0.4712, 0.9931], ["O", 0.1818, 0.6666, 0.8992], ["Be", 0.7772, 0.2394, 0.8677], ["Be", 0.5972, 0.3851, 0.8204], ["O", 0.782, 0.683, 0.5151], ["Be", 0.3493, 0.194, 0.6278], ["O", 0.0848, 0.1086, 0.4827], ["O", 0.9076, 0.0436, 0.7651], ["O", 0.4199, 0.8713, 0.6634], ["O", 0.8604, 0.0429, 0.5576], ["Be", 0.4391, 0.4181, 0.5272], ["Be", 0.7622, 0.4604, 0.8416], ["O", 0.0211, 0.4088, 0.8333], ["Y", 0.973, 0.6649, 0.559], ["Be", 0.0731, 0.074, 0.9446], ["Y", 0.4775, 0.8944, 0.598], ["Be", 0.1129, 0.1431, 0.532], ["Be", 0.4605, 0.1994, 0.676], ["O", 0.6835, 0.2195, 0.6562], ["Be", 0.2005, 0.522, 0.8983], ["O", 0.3951, 0.6936, 0.6119], ["Be", 0.1835, 0.2302, 0.6873], ["O", 0.903, 0.8706, 0.9855], ["Be", 0.0947, 0.417, 0.562], ["Be", 0.3561, 0.5169, 0.8239], ["O", 0.1579, 0.1197, 0.723], ["Be", 0.9464, 0.3112, 0.8102], ["Be", 0.7123, 0.7486, 0.5528], ["Be", 0.1991, 0.1626, 0.7715], ["O", 0.3447, 0.5118, 0.7719], ["Be", 0.3679, 0.7362, 0.6648], ["Be", 0.1555, 0.9638, 0.8997], ["Be", 0.1113, 0.8075, 0.6642], ["O", 0.4367, 0.9498, 0.7435], ["O", 0.2409, 0.7157, 0.7717], ["O", 0.5809, 0.7468, 0.5676], ["Be", 0.7206, 0.3277, 0.6219], ["Y", 0.0045, 0.3157, 0.9028], ["O", 0.2152, 0.7162, 0.6575], ["Be", 0.53, 0.6922, 0.7322], ["Be", 0.6591, 0.5575, 0.675], ["Be", 0.4007, 0.1787, 0.5209], ["O", 0.8648, 0.3265, 0.614], ["Be", 0.6263, 0.6105, 0.9379], ["Y", 0.7431, 0.9209, 0.7706], ["O", 0.0503, 0.4736, 0.6058], ["Be", 0.7231, 0.7758, 0.6955], ["Be", 0.9051, 0.914, 0.5403], ["Be", 0.233, 0.9538, 0.8368], ["Be", 0.9827, 0.5397, 0.8413], ["Y", 0.8585, 0.2294, 0.5497], ["O", 0.5348, 0.8253, 0.8868], ["O", 0.2568, 0.4536, 0.8566], ["O", 0.6094, 0.5741, 0.7234], ["O", 0.1542, 0.2464, 0.8685], ["O", 0.5662, 0.2808, 0.7889], ["O", 0.7089, 0.1376, 0.7395], ["Be", 0.4863, 0.6471, 0.576], ["Be", 0.2582, 0.6945, 0.6107], ["O", 0.0758, 0.85, 0.7136], ["Be", 0.4689, 0.8833, 0.7871], ["O", 0.5982, 0.7298, 0.9605], ["Be", 0.6373, 0.3415, 0.6831], ["Be", 0.7587, 0.9709, 0.5798], ["O", 0.874, 0.352, 0.4855], ["Be", 0.6424, 0.8136, 0.9209], ["O", 0.771, 0.1716, 0.9106], ["O", 0.481, 0.2539, 0.943], ["Be", 0.833, 0.62, 0.9052], ["O", 0.1635, 0.0333, 0.7993], ["Be", 0.8622, 0.3613, 0.7244], ["Be", 0.0681, 0.6225, 0.9311], ["O", 0.8342, 0.8428, 0.7128], ["Y", 0.3771, 0.7104, 0.913], ["O", 0.0388, 0.8581, 0.5538], ["O", 0.5276, 0.2804, 0.7076], ["O", 0.644, 0.0119, 0.601], ["O", 0.3252, 0.2175, 0.6767], ["Y", 0.8991, 0.8687, 0.9142], ["Be", 0.4914, 0.8873, 0.705], ["Be", 0.7789, 0.7915, 0.8445], ["Be", 0.5525, 0.9438, 0.8655], ["O", 0.8942, 0.8976, 0.4862], ["Be", 0.7484, 0.1604, 0.6918], ["O", 0.0612, 0.6469, 0.8263], ["Be", 0.3466, 0.7442, 0.8069], ["O", 0.8994, 0.2208, 0.845], ["Be", 0.6734, 0.4879, 0.7521], ["Be", 0.1285, 0.632, 0.7823], ["O", 0.103, 0.0718, 0.5737], ["Be", 0.2342, 0.2886, 0.5547], ["Be", 0.8562, 0.1633, 0.7492], ["O", 0.7476, 0.5489, 0.9428], ["O", 0.4846, 0.4556, 0.8361], ["Y", 0.2446, 0.9221, 0.748], ["O", 0.339, 0.8863, 0.8138], ["O", 0.4794, 0.2857, 0.5316], ["O", 0.2333, 0.4208, 0.555], ["O", 0.1805, 0.7401, 0.4964], ["O", 0.7309, 0.6715, 0.6649], ["Y", 0.5752, 0.6496, 0.8355], ["Be", 0.6731, 0.071, 0.9248], ["O", 0.9504, 0.6866, 0.92], ["O", 0.3036, 0.5171, 0.9407], ["Be", 0.3324, 0.6301, 0.7472], ["O", 0.6071, 0.818, 0.7162], ["O", 0.0161, 0.0273, 0.9028], ["Be", 0.1247, 0.1843, 0.6028], ["O", 0.4038, 0.673, 0.7076], ["O", 0.4785, 0.1489, 0.6297], ["O", 0.9697, 0.6899, 0.6689], ["Y", 0.0907, 0.5256, 0.6764], ["O", 0.4511, 0.5434, 0.5468], ["Y", 0.2618, 0.5733, 0.5199], ["O", 0.6995, 0.3459, 0.8572], ["O", 0.6706, 0.1353, 0.977], ["Be", 0.7655, 0.2221, 0.9559], ["O", 0.0784, 0.482, 0.9194], ["Y", 0.0136, 0.0362, 0.6911], ["O", 0.2645, 0.2045, 0.5138], ["O", 0.1841, 0.367, 0.7063], ["O", 0.6958, 0.2061, 0.503], ["Y", 0.3615, 0.3388, 0.7418], ["O", 0.3737, 0.8389, 0.9731], ["Be", 0.8515, 0.6501, 0.6456], ["O", 0.9045, 0.2911, 0.7647], ["O", 0.371, 0.6555, 0.8445], ["O", 0.0738, 0.2089, 0.6499], ["O", 0.7193, 0.3711, 0.7276], ["O", 0.177, 0.6841, 0.5725], ["O", 0.6702, 0.2536, 0.5811], ["O", 0.446, 0.0487, 0.5135], ["Be", 0.1299, 0.4032, 0.7513], ["O", 0.3643, 0.8873, 0.4701], ["O", 0.374, 0.4364, 0.4815], ["O", 0.2595, 0.2191, 0.5956], ["O", 0.2591, 0.0343, 0.8773], ["Be", 0.954, 0.7855, 0.7044], ["O", 0.7197, 0.7542, 0.8044], ["O", 0.4801, 0.7393, 0.7813], ["O", 0.527, 0.5745, 0.9079], ["O", 0.5601, 0.065, 0.8922], ["O", 0.0553, 0.1992, 0.9591], ["O", 0.8571, 0.5773, 0.6043], ["Y", 0.4239, 0.4065, 0.8999], ["O", 0.3385, 0.1694, 0.7727], ["O", 0.1676, 0.9777, 0.9522], ["Be", 0.6328, 0.2578, 0.7461], ["Be", 0.1213, 0.7287, 0.8606], ["O", 0.8026, 0.8422, 0.5694], ["O", 0.0935, 0.5358, 0.7496], ["O", 0.0675, 0.2732, 0.5534], ["O", 0.8809, 0.1782, 0.6922], ["O", 0.8501, 0.3261, 0.9726], ["O", 0.3929, 0.2166, 0.8702], ["Be", 0.9162, 0.4557, 0.6129], ["Y", 0.9884, 0.0414, 0.8302], ["O", 0.6856, 0.4956, 0.8016], ["Be", 0.3536, 0.9419, 0.516], ["O", 0.5686, 0.957, 0.8152], ["Be", 0.4745, 0.1644, 0.9056], ["O", 0.7445, 0.7379, 0.8907], ["Be", 0.0755, 0.9498, 0.5896], ["Be", 0.1626, 0.3561, 0.8341], ["Be", 0.6149, 0.1468, 0.6151], ["O", 0.9385, 0.4045, 0.6861], ["Be", 0.1811, 0.806, 0.5433], ["O", 0.6579, 0.4388, 0.6492], ["Be", 0.6091, 0.249, 0.5375], ["O", 0.0455, 0.5168, 0.5183], ["O", 0.0757, 0.9179, 0.6374], ["Be", 0.9469, 0.28, 0.6589], ["O", 0.8556, 0.538, 0.8629], ["O", 0.1303, 0.8664, 0.8614], ["Be", 0.2619, 0.1679, 0.8725], ["O", 0.3007, 0.8857, 0.5548], ["O", 0.1695, 0.3073, 0.7848], ["O", 0.7157, 0.9384, 0.9378], ["O", 0.8501, 0.9081, 0.8434], ["Y", 0.4757, 0.1297, 0.8127], ["O", 0.1079, 0.6487, 0.9806]]}, "definitions": "The barrier for holes is the channel's valence edge less the insulator's, and that for electrons is the insulator's conduction edge less the channel's. By our own rule, the glass's valence edge passes over one filled level for every 20 anions, which in oxides usually puts it 0.2 to 0.7 eV under the highest, and with nitrogen can put it further. Its conduction edge passes over up to as many empty levels that are spread over fewer than ten atoms.", "run_times": ["r²SCAN and HSE06 on the channel's crystal in our DFT code (8 atoms): 46 s on 16 vCPUs (Intel Xeon).", "melt, quench and vibrations of the glass with PET-MAD, 6 runs (126 atoms): 1,318 to 4,659 s each on 4 vCPUs (AMD EPYC, Intel Xeon).", "r²SCAN relaxation of the glass in our DFT code, 6 runs (126 atoms): 101 to 212 s each on 16 vCPUs (AMD EPYC, Intel Xeon).", "levels of the glass in our DFT code, once with HSE06 and twice with dielectric-dependent PBE0, 6 runs (126 atoms): 163 to 293 s each on 16 vCPUs (AMD EPYC, Intel Xeon).", "melt and quench of the insulator on the channel with PET-MAD, 10 runs (268 atoms): 746 to 2,646 s each on 16 vCPUs (AMD EPYC, Intel Xeon).", "r²SCAN relaxation of the stack in our DFT code, 10 runs (268 atoms): 151 to 415 s each on 16 vCPUs (AMD EPYC, Intel Xeon)."]}